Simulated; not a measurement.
{"formula": "BaRh2Al9", "space_group": "P6/mmm", "property": "relaxed structure and formation energy", "method": {"name": "r²SCAN", "program": "dft", "known_error": "On alloys and other crystals with few anions or none in our tests, it missed measured formation enthalpies by 0.05 eV per atom and volumes by 1.5% on average. Its competing phases and elements may have used one too. Put on one zero, their energies agreed within 0.13 meV per atom in nine of ten, but about one magnetic run in fifty ended in another state."}, "notes": ["A learned potential took the relaxation's first steps, and DFT finished it. No distortion of lower symmetry was looked for, except any that an order of spins or orbitals brings, so the crystal may be unstable against one.", "The hull is built from a list of measured and predicted phases of these elements, in the same method. Most of those were relaxed by a learned potential and then loosely by DFT, which in a few left the potential's cell as it was.", "In our tests the cohesive energies of 22 transition metals missed by 0.4 eV per atom on average, and a compound carries its elements' errors in proportion.", "The states at the Fermi level are averaged over about 0.1 eV.", "A label such as Al1 counts that element's sites, in the structure's order.", "The formation energy is relative to bcc Ba, fcc Rh and fcc Al.", "Our list of phases has no other structure of this formula, so none was compared."], "values": {"formation_energy_eV_per_atom": -0.606, "energy_above_hull_meV_per_atom": 0, "cohesive_energy_eV_per_atom": 4.38, "band_gap_eV": 0.0, "states_at_fermi_level_per_eV_per_atom": 0.13, "unenhanced_sommerfeld_coefficient_mJ_per_K2_per_mol_of_atoms": 0.3, "density_g_per_cm3": 4.24, "volume_Å3_per_atom": 19.13, "magnetic_order": "none", "dimensions_of_bonding": 3, "is_polar": false, "nearest_neighbours_Å": {"Rh–Al": 2.33, "Ba–Al": 3.61}, "neighbours": {"Ba": "18 Al (12 at 3.61 and 6 at 4.04 Å) and 2 Ba at 4.06 Å", "Rh": "9 Al (3 at 2.33 and 6 at 2.63 Å)", "Al1": "2 Rh at 2.33 Å (180° apart), 8 Al at 2.91 Å and 2 Ba at 4.04 Å", "Al2": "2 Rh at 2.63 Å (101° apart), 8 Al (6 at 2.91 and 2 at 2.99 Å) and 2 Ba at 3.61 Å"}, "lowest_mixture_of_other_formulas": [{"formula": "Rh2Al5", "space_group": "P6_3/mmc", "share_of_atoms": 0.583, "formation_energy_eV_per_atom": -0.797, "structure_is_from": "the Materials Project"}, {"formula": "BaAl4", "space_group": "I4/mmm", "share_of_atoms": 0.417, "formation_energy_eV_per_atom": -0.28, "structure_is_from": "the Materials Project"}], "energy_above_that_mixture_meV_per_atom": -25}, "structure": {"cell": {"a": 8.084, "c": 4.057}, "sites": [["Ba", "1a", 0, 0, 0], ["Rh", "2c", "1/3", "2/3", 0], ["Al", "3f", 0.5, 0, 0], ["Al", "6m", 0.2134, 0.4268, 0.5]], "relaxed_in": "r²SCAN", "before_relaxation": {"source": "a calculated one from the Open Quantum Materials Database", "space_group": "P6/mmm", "cell": {"a": 8.143, "c": 4.064}, "sites": [["Ba", "1a", 0, 0, 0], ["Rh", "2c", "1/3", "2/3", 0], ["Al", "3f", 0.5, 0, 0], ["Al", "6m", 0.212, 0.424, 0.5]]}}, "notes_on_the_results": {"notes": ["The relaxed crystal is itself among the listed phases, one from OQMD.", "No moments survive from a start with parallel spins."]}, "run_times": {"relaxation_and_ground_state": ["The learned potential PET-MAD, first guess at the structure, which DFT may not use (12 atoms): 11 s on 4 vCPUs (Intel Xeon).", "r²SCAN single point, 4 runs (12 atoms): from 10 s (225 k-points, light settings) to 16 s (225 k-points, spin-polarised, light settings) on 4 vCPUs (AMD EPYC), summing to 54 s.", "r²SCAN relaxation (12 atoms, 225 k-points, 4 steps): 7 s on 16 vCPUs (AMD EPYC).", "r²SCAN single point with band energies (12 atoms, 250 k-points, bands at 98 k-points): 11 s on 16 vCPUs (AMD EPYC).", "Together these used 9.1 vCPU-minutes."]}}